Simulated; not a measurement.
{"formula": "Nb9O21(PO4)", "space_group": "I-4", "property": "point defect", "of": {"defect": "Ti on Nb's site", "site": ["Nb", "8g", 0.1093, 0.2181, -0.0068]}, "method": {"name": "r²SCAN supercell at one k-point, searched from several starting structures in PBEsol, relaxed in VASP, given its energies by single points in our DFT code, corrected for its size, and set against HSE06's band edges", "program": "VASP 6.6.1 for the supercells' structures, with our DFT code for their energies, our DFT code for the band edges and the permittivity, and pydefect 0.10.1 for the correction", "known_error": "Twenty-four acceptors' levels were 0.26 eV from measured ones on average, and mostly too deep; formation energies were 0.5 eV off for Schottky and Frenkel pairs, nearly all in halides, and a like calculation of neutral oxygen vacancies was 0.8 eV off. All those tests but the oxygen vacancies' had VASP's energies for the supercells, and not our DFT code's. The cells weren't relaxed again in our DFT code, which would usually change the energies only slightly."}, "notes": ["Where Ti has a partly filled d or f shell, its levels are less sure, since r²SCAN misplaces such a shell.", "Its structure at a charge of +1 isn't described here, and may differ by bonds that are broken or made. Only the nearest neighbours are listed, so longer bonds may be left out. In such a compound of Nb, HSE06's gap may be too wide as well as too narrow, and the levels' depths err with it. The edges' error also passes into the formation energies of charged states, and of those with a shallow or localised carrier.", "The remaining notes are on the crystal's structure and ground state.", "The gap in r²SCAN is typically 20 to 30% too narrow, by our tests."], "caution": "Some of these results are doubtful; see the notes after them.", "structure": {"cell": {"a": 15.671, "c": 3.823}, "sites": [["Nb", "2a", 0, 0, 0], ["Nb", "8g", 0.1093, 0.2181, -0.0068], ["Nb", "8g", 0.1131, 0.6709, -0.0036], ["P", "2c", 0, 0.5, 0.25], ["O", "2b", 0, 0, 0.5], ["O", "8g", 0.0106, 0.7198, -0.0097], ["O", "8g", 0.0508, 0.4352, 0.469], ["O", "8g", 0.053, 0.116, -0.0023], ["O", "8g", 0.1128, 0.252, 0.4912], ["O", "8g", 0.1554, 0.3553, -0.0095], ["O", "8g", 0.1753, 0.7799, 0.0175]], "relaxed_in": "r²SCAN", "starting_structure": "a measured one from the Crystallography Open Database"}, "values": {"host_band_gap_eV": 3.69, "stable_charges": null, "transition_levels": [{"charges": "+2/+1", "above_valence_band_eV": null, "below_conduction_band_eV": null}, {"charges": "+1/-1", "above_valence_band_eV": null, "below_conduction_band_eV": null}], "formation_energy_with_fermi_level_at_valence_band_top_eV": {"+2": -1.13, "+1": null, "-1": 2.73}, "formation_energy_with_fermi_level_in_mid_gap_eV": 0.89, "growth_for_these_energies": {"favours_the_defect": "most", "chemical_potentials_from_elements_at_0_K_eV": {"Ti": -7.78, "Nb": -7.39}, "in_equilibrium_with": ["O₂ gas at 1000 K and 1 bar", "solid NbO(PO₄) from the Materials Project", "solid TiO₂ from the Materials Project"]}, "unpaired_electrons": {"+2": 1, "+1": 0, "-1": 0}}, "ground_state": {"method": "r²SCAN", "program": "our DFT code", "energy_above_hull_meV_per_atom": 0, "magnetic_order": "none"}, "notes_on_the_results": {"notes": ["By its imaginary polar vibration the perfect crystal would distort at 0 K, and these numbers are for the undistorted form.", "Charges from +3 to −1 were calculated, in a supercell of 105 atoms whose images lie 11.5 Å apart. There, at one mean-value k-point, away from Γ, VASP relaxed 17 defect structures with PBEsol, and then, with r²SCAN, the best at each charge that the defect held. A relaxation stops, often at its first step in the second functional, once it is predicted to gain under 4 meV more in the first or 8 meV in the second, and that gain is counted. One that runs out of steps may have up to 50 meV left. The size correction (after Kumagai and Oba) uses a static permittivity taken as 49 to over 200 by axis. In our DFT code's perturbation theory with r²SCAN a polar vibration is imaginary, at 150i cm⁻¹, so the crystal has no static permittivity of its own, and that vibration is taken as real and very soft. Of three sites it is on the one that is lowest at a charge of −1, by 0.06 and 0.08 eV in PBEsol. Its other charges were started only there, and on another site its levels may differ.", "Aligned by the mean electrostatic potential, HSE06's valence-band top lies 0.72 eV below r²SCAN's, and its conduction-band bottom 0.31 eV above r²SCAN's, whose gap is 2.65 eV with the supercell's settings. Unless it is said below, a deep level stays put while those edges move, so its depth changes by that edge's shift.", "The formation energies and levels are from single points in our DFT code with r²SCAN, at the same k-point, on the structures that VASP relaxed: the perfect cell's and the defect's at charges of +3, +2, +1, 0 and −1, and also as the trapped hole distorts it. The elements' energies are our DFT code's too, as the chemical potentials are. The structures, the spins and the orbitals that decide which states count are VASP's. So are r²SCAN's own gap and band edges above.", "At a charge of −1, it has 6 O at 1.83 to 2.19 Å, where Nb had 6 O at 1.83 to 2.27 Å. At a charge of +2, with one unpaired electron and 91% of the atoms' spin on two O, it has 6 O at 1.81 to 2.14 Å, where Nb had 5 O at 1.83 to 2.12 Å, and lies 0.5 Å off the site, and one O atom has moved 1.4 Å off its site, and two O have formed a bond of 1.33 Å.", "These further numbers aren't settled. A state at a charge of +3 isn't counted, since this method can't put a further, loosely held hole on the same footing as the trapped first one. If it is counted, then by r²SCAN's own states, at +3, +2, +1, 0 and −1, without the trapped one, (+3/+2) lies 0.29 eV above the valence-band top. The distortion that traps the hole costs 1.19 eV, so that its light would peak at 1.88 eV.", "The closed shell at a charge of +1 came out unstable beside a stable open one, from whose structure it wasn't started. So a lower form or spin of it may have been missed, and its energy and levels aren't settled.", "These numbers aren't settled, and are only for information. The charges that came out stable are +2 and −1. With the Fermi level at the valence-band top, the formation energy came out at 0.64 eV at a charge of +1. Counted from the valence-band top, the runs put the level (+2/−1) at 1.29 eV.", "With the Fermi level at the valence-band top, the formation energy is 2.11 eV at a charge of 0. By these runs that charge is never stable.", "O₂ is taken as no richer than at 1000 K and 1 bar, and all else is at 0 K. With the Fermi level less than 0.57 eV above the valence-band top, or less than 0.95 eV below the conduction-band bottom, its energy is below zero, so it would form until it had pushed the Fermi level back.", "Another form of this crystal is 1 meV per atom lower, so this one may be unstable to a distortion that this supercell can't hold."]}, "run_times": {"this_property": ["Our DFT code, r²SCAN single point (35 atoms, 24 k-points): 21 s on 4 vCPUs (AMD EPYC).", "Our DFT code, HSE06 single point with band energies (35 atoms, 24 k-points, bands at 4 k-points): 5.2 min on 16 vCPUs (AMD EPYC).", "Our DFT code, r²SCAN single point with band energies (35 atoms, 40 k-points, bands at 4 k-points): 15 s on 16 vCPUs (AMD EPYC).", "Our DFT code, r²SCAN DFPT Γ-point phonons, permittivity and Born charges with their ground state (35 atoms, 40 k-points, further k-points of its own for the field's response): 3.6 min on 16 vCPUs (AMD EPYC).", "pydefect, finite-size charge corrections, 29 runs: 2 to 4 s each on 4 vCPUs (AMD EPYC), summing to 87 s.", "Our DFT code, r²SCAN single point, 7 runs (105 atoms, 1 k-point): from 91 s (charged cell) to 3.0 min (spin-polarised, charged cell) on 4 vCPUs (Intel Xeon), summing to 13 min.", "Our DFT code, r²SCAN single point with band energies (35 atoms, 40 k-points, bands at 13 k-points): 67 s on 4 vCPUs (Intel Xeon).", "Its runs, timed or not, include those on the perfect crystal, and any on an element, but not those behind its hull of competing phases."]}}